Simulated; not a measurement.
{"formula": "V5Si3", "space_group": "I4/mcm", "property": "barrier to an atom's migration", "of": {"atom": "V", "mechanism": "vacancy", "path": "the easiest"}, "method": {"name": "r²SCAN in a supercell, on paths from nudged elastic bands in the learned potential PET-MAD", "program": "The DFT code, with UPET 0.3.1 and ASE 3.30 for the paths", "known_error": "For vacancies in eight pure metals in our tests, plain r²SCAN missed measured barriers by 0.12 eV on average."}, "notes": ["The barrier is the least energy, above the lowest form of one isolated vacancy, at which the hops that were found join into an endless path. The energy to make the vacancy, its binding to other defects, and zero-point motion are left out.", "The supercell has 48 atoms and repeats every 9.4 Å, with the crystal's lattice held. The vacancy is neutral, since the crystal is a metal.", "The potential's own figures and the size corrections come from structures that the learned potential PET-MAD relaxed and DFT didn't. The potential was trained on r²SCAN.", "Only hops between V's own sites were tried, though in an alloy a path through another element's may be lower.", "Each energy has its own size correction, for the strain between the defect and its periodic copies, which the potential finds in a cell of 288 atoms.", "An element's sites are numbered in the order in which the structure lists them.", "The search follows a limited number of forms and hops, and can miss a lower path.", "Fixed settings of the search for hops, unless a run says otherwise: BFGS relaxes the defect's forms to 0.015 eV/Å or for 150 steps, whichever comes first. Each hop is first relaxed halfway along, in up to 5 of the roomiest ways past the atoms in between. Only hops that may bear on a barrier, and a few more, get a band, by one of those ways. Another way gets one only if its middle lies below that band's top, so a lower way can be missed. A band starts with 5 to 9 images between its ends, and has springs of 1 eV/Å² and the improved tangent. FIRE moves it to 0.3 eV/Å or for 25 steps, and then, with its top image climbing and looser limits for the others, to 0.04 eV/Å or for 80 steps. A band that passes a resting place is split there. A top image that hasn't settled is then moved on its own, by BFGS. A hop is given up if its ends relax to other places, if over 0.12 eV/Å is left on its top image, or if an atom jumps over 2.2 Å between images. In a larger cell BFGS relaxes each form and saddle to 0.01 eV/Å or for 110 steps, with a saddle kept from moving along its band. Any band still running 120 minutes into the search is stopped, and so is any relaxation at 180 minutes.", "Fixed settings of DFT's correction of a hop: it takes up to 10 quasi-Newton steps, which start from the potential's force constants and move no atom over 0.2 Å. They end once the next is predicted to change the energy by under 0.02 eV, or 0.06 after the last that is allowed, and that change is added. A saddle whose first forces reach 0.15 eV/Å (rms) is also tested by a step off it, if any step is left."], "values": {"barrier_eV": 0.77, "path_crosses_the_crystal": "along c", "hops_calculated_in_DFT": [{"between": "V1 and V1", "length_Å": 2.35, "direction": "along c", "saddle_above_the_lowest_form_eV": 0.77}], "neighbours_of_the_moving_atom": {"at_the_limiting_saddle": "2 Si at 2.36 Å and 4 V at 2.72 Å", "nearest_other_atom_there": "Si at 3.05 Å", "nearest_Si_there_had_they_not_moved": "2.19 Å", "nearest_Si_when_it_is_on_its_lattice_site": "4 at 2.49 Å"}, "size_correction_in_the_barrier_eV": -0.13, "by_the_learned_potential_alone": {"barrier_eV": 0.82, "energies_along_the_limiting_hop_without_size_correction_eV": [0.0, 0.28, 0.75, 0.96, 0.8, 0.31, 0.0], "limiting_hop_bows_by_Å": 0.0}}, "structure": {"cell": {"a": 9.351, "c": 4.697}, "sites": [["V", "4b", 0, 0.5, 0.25], ["V", "16k", 0.0745, 0.2246, 0], ["Si", "4a", 0, 0, 0.25], ["Si", "8h", 0.1659, 0.6659, 0]], "relaxed_in": "r²SCAN", "starting_structure": "a measured one from the Crystallography Open Database"}, "ground_state": {"method": "r²SCAN", "program": "dft", "energy_above_hull_meV_per_atom": 0, "magnetic_order": "none"}, "notes_on_the_results": {"notes": ["As the potential relaxes it, without DFT, the vacancy is lowest at V1. It is 0.18 eV higher at V2.", "On the potential's vacancy and saddle, r²SCAN found forces of 0.12 eV/Å (rms). Relaxing them in r²SCAN moved atoms by up to 0.03 Å. That took 1 step for the vacancy and 1 step for the saddle.", "Of 10 candidate hops, the potential has a finished band for 6. With no correction for the cell's size, it has the limiting hop's top at 0.96 eV. The lowest hops that this calculation left to the potential are one from V2 to V2, of 2.66 Å along ⟨110⟩, with its top at 1.50 eV; one from V2 to V2, of 2.73 Å in the ac plane, at 2.21 eV; one from V1 to V2, of 2.91 Å, at 2.69 eV. Those with no finished band include one from V2 to V2, of 3.13 Å along ⟨210⟩, whose roughly relaxed middle lies at 4.98 eV.", "No barrier is given for all three directions, since the lowest path that was found between V's own sites needs a hop of 3.07 Å, while Si's lie 2.47 Å from them, so that a cycle of jumps through those, which isn't tried, may be lower.", "In the supercell the potential has 0.96 eV for the saddle that limits its own easiest path, and on the same structures, with no atom moved, a second potential, PET-OMat, has 1.14 eV."]}, "run_times": {"this_property": ["The learned potential PET-MAD, relaxations and nudged elastic bands for a vacancy's hops, then single points of the smaller cell in PET-OMat (47 atoms, at least 6 paths, minima and saddles relaxed again with 287 atoms): 8.6 min on 16 vCPUs (Intel Xeon).", "The learned potential PET-MAD, finite-difference Hessian to precondition DFT's steps, 2 runs (47 atoms): 37 to 41 s each on 4 vCPUs (AMD EPYC).", "r²SCAN single point, 4 runs (47 atoms, 5×5×5 k-mesh): 28 to 42 s each on 16 vCPUs (AMD EPYC), summing to 2.3 min.", "Together these used 3.0 vCPU-hours."]}}